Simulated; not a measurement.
{"formula": "Ta6FeAl", "space_group": "Pm-3", "property": "electric field gradients and quadrupole couplings", "method": {"name": "r²SCAN", "program": "dft", "known_error": "In our tests on 74 crystals, none a known magnet or with a U, 83 quadrupole couplings lay typically 10% from the measured ones, but small ones can be far off, and in four salts with nearly degenerate d orbitals Fe's Mössbauer splittings were mostly 1.6 to 3 times too large."}, "notes": ["The gradients are for atoms at rest. Vzz is the tensor's principal value of largest size. A coupling is the size of eQVzz/h, for the isotope's tabulated quadrupole moment Q (Stone, IAEA, INDC(NDS)-0833, 2021).", "Spin–orbit coupling is left out, which can move the gradients at and beside Ta. In our tests it moved some heavy elements' by next to nothing, and Bi's in Bi₂Se₃ by over half.", "The gradients are those of the magnetic state, whose order, uneven filling of the orbitals or slight distortion can give a site a gradient or an asymmetry that the structure's symmetry forbids. Where it makes a site's atoms differ, the largest is given. An NQR line leaves out the hyperfine field of that order, which would split it.", "The remaining notes are on the crystal's structure and ground state.", "r²SCAN puts the magnetic metals Cr, Fe and Co too low in energy beside many of their compounds, so one that has been made can seem unstable, most of all where that element is among its competing phases.", "r²SCAN can give a metal moments that are too large, or that the real one lacks, and can choose the wrong order."], "structure": {"cell": {"a": 5.13}, "sites": [["Ta", "6f", 0.2463, 0, 0.5], ["Fe", "1a", 0, 0, 0], ["Al", "1b", 0.5, 0.5, 0.5]], "relaxed_in": "r²SCAN", "starting_structure": "a guess, made by putting other elements into a known structure and scaling its cell"}, "values": {"sites": {"Ta": {"Vzz_1e21_V_per_m2": 25.1, "asymmetry": 0.55, "Vzz_axis": "along ⟨100⟩ (towards a neighbouring Ta)", "isotope": "181Ta", "quadrupole_coupling_size_MHz": 1925, "highest_NQR_line_MHz": 399}, "Fe": {"Vzz_1e21_V_per_m2": 0.0}, "Al": {"Vzz_1e21_V_per_m2": 0.0}}}, "ground_state": {"method": "r²SCAN", "program": "dft", "energy_above_hull_meV_per_atom": 66, "magnetic_order": "antiferromagnetic"}, "notes_on_the_results": {"notes": ["By Löwdin's projections, Ta's d orbitals hold 4.17 electrons, and dxy + dx²−y² − (dxz + dyz)/2 − dz² is −0.22, with z along the axis of Vzz. These counts move charge from anions to cations, so they compare only between sites with like neighbours, and to about 0.03 electron. A positive imbalance makes Vzz more positive, but uneven p orbitals, which aren't counted, often outweigh it."]}, "run_times": {"this_property": ["r²SCAN single point with electric field gradients, 2 runs (16 atoms, spin-polarised): 14 s (7×7×7 k-mesh) and 21 s (9×9×9 k-mesh) on 16 vCPUs (AMD EPYC).", "r²SCAN single point (16 atoms, 7×7×7 k-mesh, spin-polarised): 14 s on 16 vCPUs (AMD EPYC).", "Together these used 13 vCPU-minutes."]}}